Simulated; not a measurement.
{"reaction": "[Mn(H₂PO₄)(H₂O)₅]⁺ + H₂PO₄⁻ ⇌ [Mn(H₂PO₄)₂(H₂O)₄] + H₂O", "what": "Binding of H₂PO₄⁻, to give Mn(II) with 2 × phosphate, at a net charge of 0", "ligand": {"name": "phosphate", "as_a_neutral_molecule": "H₃PO₄", "SMILES_without_its_movable_protons,_and_with_its_donors_numbered": "[O-:1]P([O-:2])([O-:3])=[O:4]"}, "about": "An equilibrium in water at 25 °C and infinite dilution, of the sort that decides what wet etches, cleans and polishes dissolve and keep in solution. A complex here has one central atom, and is given in its lowest form found, with whatever number of bound waters that has. Ions and ligands are crossed to fill series, so many of these species would really precipitate, polymerise or react further, or form too slowly to be seen, and none of that is considered.", "series": ["Binding of H₂PO₄⁻, to give M(II) with 2 × phosphate, at a net charge of 0", "Binding of L, with a charge of −1, to give Mn(II) with 2 × L, at a net charge of 0", "Binding of H₂PO₄⁻, to give Mn(II) with n × phosphate, at a net charge of +2 − n"], "method": {"solvent": "There are two models of the water, both inside a continuum. The fuller one gives each solute 12 explicit outer waters, beyond any that are bound to its centre. The other has no outer waters. The continuum has no hydrogen bonds, and hydrates small or highly charged ions too weakly, so without outer waters a reaction that neutralises charge is often too favourable by many powers of ten.", "structures": "The learned potential OrbMol-v2, with a cheap continuum and corrections from DFT, searched the number of bound waters, the donors, the protons' places, the shape and the conformation. The lowest forms were then relaxed in B3LYP-D4 by PySCF, in C-PCM water with SMD's radii, with def2-SVP on H to F, def2-TZVP on heavier atoms (less the main groups' f functions), and diffuse functions on N, chalcogens and halogens. They were ranked by their free energy in ωB97M-V, the main method, less 8 kJ/mol for each bound water, which is our estimate of its gain from outer waters. The lowest was given outer waters, as were any close second and any likely form with one or two more bound waters, which may last only among outer ones. The lowest of those was then taken, by that method and the potential's vibrations, or by DFT's own where those were in doubt. It's used in every method. The model with no outer waters uses the form from which that cluster was begun, which needn't be its own lowest. Except under its clusters, a species is described below as it is with no outer waters.", "outer_waters": "The learned potential searched about 250 arrangements of the outer waters on that form, and B3LYP-D4 relaxed the whole of the likeliest cluster in which the solute keeps its protons and ligands. Its vibrations are from one-sided differences of DFT's forces, less the potential's estimate of their anharmonic error. A solute X has the chemical potential of X(H₂O)₁₂, less that of (H₂O)₁₂ at a twelfth of the liquid's concentration. One minimum so stands for the liquid's many arrangements. Bound waters may come off as it relaxes, which leaves more than 12 outer ones, and those further ones are subtracted at water's own chemical potential. The solute's conformation isn't searched again among the waters, so it may keep an inner hydrogen bond that they would really open. A free ligand, or an ion with only water's ligands, usually has the mean of two or three independent searches. Any CCSD(T) value with outer waters is ωB97M-V's, plus what CCSD(T) changes in the reaction without them, in which each proton is for this counted as H₃O⁺ less H₂O. There is none if a species has another form among the waters.", "free_energies": "All methods share the terms for nuclear motion: a rigid rotor with B3LYP-D4's unscaled harmonic vibrations, from differences of its forces, with Grimme's free-rotor entropy for modes under about 100 cm⁻¹. Small imaginary wavenumbers, which waters' nearly free turns often give, count as real. The terms include the spin's multiplicity and the symmetry number, which for a complex and its clusters is that of its donors on the nearest ideal polyhedron, halved if it's chiral and its ligand isn't. A linear complex has the whole molecule's, if that is larger. Other forms, conformers and orbital degeneracy aren't counted. Solutes are at 1 mol/L, and water is the pure liquid.", "energies": "Final energies are single points by PySCF, in the def2-TZVPD basis with density fitting, in SMD's continuum of water at 25 °C, with SMD18's radii for Br and I and at least 2 Å for each metal. Elements past Kr have def2's scalar-relativistic core potentials, and there is no other relativity, no spin–orbit coupling and no counterpoise correction. The second continuum is C-PCM, with 1.2 times the van der Waals radii (1.32 Å for H, and at least 2.4 Å for metals) and no surface tensions. The values in a vacuum are on the same structures. There most ions with two or more negative charges don't bind their last electrons, which only the basis holds in. Open shells are unrestricted. Several fillings of the centre's open shell were tried where its levels lie close.", "water": "With outer waters, a water molecule's chemical potential is the step from (H₂O)₁₂ to (H₂O)₁₃, by the means of about 16 searches of each. Without them, it's that of one molecule in the continuum, at 55.34 mol/L.", "properties": "Charges, spins and Wiberg's bond orders are of ωB97M-V's orbitals in SMD, in intrinsic atomic orbitals that are built on the free atoms' Hartree–Fock orbitals. The frontier levels are that calculation's too, where the lowest empty one is often a diffuse state, and the dipole is about the centre of mass.", "tests": "Of 464 species that were searched again with twice the starts, 13 came out over 14 kJ/mol lower with outer waters, which is 2.5 powers of ten in a constant, and 13 as much higher. The largest fall was 25 kJ/mol. Of 925 searches of outer waters on ions that had several, 1 ended over 25 kJ/mol above their middle one, or the lower of two. Such a stray is left out, but wouldn't be noticed in a complex with a ligand, which nearly always has only one. In 189 reactions with no outer waters, ωB97M-V/def2-QZVPPD was 2.9 kJ/mol from the main method on average (4.2% of their free energies' mean size). In 189 reactions with no outer waters, ωB97M-V by Psi4 was 0.9 kJ/mol from the main method on average (1.3% of their free energies' mean size).", "runs": "The runs below include those on rival forms, whose warnings needn't apply to the forms that are used."}, "results": [{"model": "with 12 outer waters", "equation": "[Mn(H₂PO₄)(H₂O)₅]⁺ + H₂PO₄⁻ ⇌ [Mn(H₂PO₄)₂(H₂O)₄] + H₂O", "known_error": "Against 553 binding constants that were measured, or follow from measured constants, ωB97M-V's values with 12 outer waters were 2.5 powers of ten off on average (50% of their mean size), with a mean error of +1.8. The other methods' average misses were: PBE0-D3(BJ) 3.3, r²SCAN-D4 2.9, CCSD(T) 2.5 (on 131). Between like-charged cases that differ only in the ion or the ligand, the 2741 changes were off by 67% of their measured mean size, and 92% of the 1754 of a power of ten or more had the right sign. Within one oxidation state, the 2708 changes were off by 67% of their measured mean size, and 92% of the 1736 of a power of ten or more had the right sign. The check of ωB97M-V, whose marks were 2 powers of ten, 50% and 85%, was missed. For the 270 with a ligand that we class, like this one, as binding by one donor, the mean error was +0.3, with a standard deviation of 1.9. For the 47 with this case's charges, the mean error was +0.0, with a standard deviation of 2.1. For the 22 with this ion, the mean error was +1.9, with a standard deviation of 3.3. For the 30 with this ligand, the mean error was −0.5, with a standard deviation of 2.0.", "scatter": "Independent searches of one solute's outer waters scatter by about 6 kJ/mol, which here is a standard deviation of about 1.5 in the value.", "log₁₀ K of binding": {"ωB97M-V": 0.6, "PBE0-D3(BJ)": 1.2, "r²SCAN-D4": 0.5}, "agreement": "The 3 methods agree in sign, and span 0.7. They share the structures and the model of the water, whose errors aren't in that spread."}, {"model": "with no outer waters", "equation": "[Mn(H₂PO₄)(H₂O)₅]⁺ + H₂PO₄⁻ ⇌ [Mn(H₂PO₄)₂(H₂O)₄] + H₂O", "known_error": "Against 553 binding constants that were measured, or follow from measured constants, ωB97M-V's values with no outer waters were 9.3 powers of ten off on average (185% of their mean size), with a mean error of +9.3. The other methods' average misses were: PBE0-D3(BJ) 10.0, r²SCAN-D4 10.1, LC-ωPBE-D3(BJ) 10.4, CCSD(T) 9.1 (on 188). Between like-charged cases that differ only in the ion or the ligand, the 2741 changes were off by 121% of their measured mean size, and 93% of the 1754 of a power of ten or more had the right sign. Within one oxidation state, the 2708 changes were off by 120% of their measured mean size, and 93% of the 1736 of a power of ten or more had the right sign. The check of ωB97M-V, whose marks were 2 powers of ten, 50% and 85%, was missed. For the 270 with a ligand that we class, like this one, as binding by one donor, the mean error was +6.9, with a standard deviation of 5.1. For the 47 with this case's charges, the mean error was +7.4, with a standard deviation of 4.2. For the 22 with this ion, the mean error was +7.7, with a standard deviation of 5.3. For the 30 with this ligand, the mean error was +6.5, with a standard deviation of 3.8.", "log₁₀ K of binding": {"ωB97M-V": 6.4, "PBE0-D3(BJ)": 7.0, "r²SCAN-D4": 7.4, "LC-ωPBE-D3(BJ)": 7.1}, "agreement": "The 4 methods agree in sign, and span 1.0, or 16% of ωB97M-V's value. They share the structures and the model of the water, whose errors aren't in that spread.", "in_another_continuum": {"ωB97M-V in C-PCM": 9.2}}], "free_energy's_parts_kJ_per_mol": {"ωB97M-V energy in a vacuum": -524.4, "ωB97M-V SMD solvation": 454.3, "B3LYP-D4 nuclear motion, with spin and symmetry": 33.3, "total with no outer waters": -36.7, "ωB97M-V change to the model with outer waters": 33.6, "total with 12 outer waters": -3.2}, "species": [{"species": "[Mn(H₂PO₄)(H₂O)₅]⁺", "spin": "sextet", "spins_tried": ["sextet"], "ωB97M-V_⟨S²⟩": 8.752, "coordination_number": 6, "shape": "octahedral", "opposite_each_other": ["H₂O and H₂O", "H₂O and H₂O", "H₂O and phosphoryl O of H₂PO₄"], "bonds_to_the_centre": [{"donor": "phosphoryl O of H₂PO₄", "B3LYP-D4_lengths_Å": [2.13], "ωB97M-V_bond_orders": [0.2]}, {"donor": "H₂O", "B3LYP-D4_lengths_Å": [2.219, 2.223, 2.225, 2.242, 2.249], "ωB97M-V_bond_orders": [0.15, 0.15, 0.15, 0.15, 0.14]}], "ωB97M-V_charges_e": {"Mn": 1.46, "H₂PO₄": -0.78, "H₂O, on average": 0.06}, "ωB97M-V_spin_on_the_centre": 4.8, "the_ligands'_movable_protons_are_on": {"phosphoryl O": 2}, "most_positive_proton": {"on": "O", "ωB97M-V_charge_e": 0.437, "B3LYP-D4_bond_length_Å": 0.973}, "ωB97M-V_levels_eV": {"highest filled": -9.547, "lowest empty": 0.407}, "ωB97M-V_dipole_D": 17.34, "ωB97M-V_SMD_solvation_energy_kJ_per_mol": -389.1, "B3LYP-D4_zero_point_energy_kJ_per_mol": 417.9, "symmetry_number": 4, "searched": {"relaxations by the learned potential": 660, "constitutions ranked by DFT": 56, "forms that DFT began to relax": 11}, "other_forms": [{"form": "[Mn(H₂PO₄)(H₂O)₄]⁺", "spin": "sextet", "shape": "trigonal bipyramidal", "donors": {"phosphoryl O of H₂PO₄": 1, "H₂O": 4}, "the_ligands'_movable_protons_are_on": {"phosphoryl O": 2}, "free_energy_above_it_with_no_outer_waters_kJ_per_mol": {"ωB97M-V": 18.7, "PBE0-D3(BJ)": 14.8, "r²SCAN-D4": 18.7, "LC-ωPBE-D3(BJ)": 13.4}}], "its_clusters_with_outer_waters": [{"hydrogen_bonds_given_to_the_outer_waters": 10, "hydrogen_bonds_taken_from_them": 6, "ωB97M-V_charge_on_them_e": 0.41, "B3LYP-D4_bonds_to_the_centre_Å": {"phosphoryl O of H₂PO₄": [2.148], "H₂O": [2.211, 2.224, 2.247, 2.254, 2.273]}, "ωB97M-V_chemical_potential_less_that_with_no_outer_waters_kJ_per_mol": -34.9}]}, {"species": "H₂PO₄⁻", "spin": "singlet", "the_ligands'_movable_protons_are_on": {"phosphoryl O": 2}, "most_positive_proton": {"on": "O", "ωB97M-V_charge_e": 0.425, "B3LYP-D4_bond_length_Å": 0.972}, "ωB97M-V_most_negative_donor's_charge_e": -1.15, "ωB97M-V_levels_eV": {"highest filled": -10.237, "lowest empty": 0.925}, "ωB97M-V_dipole_D": 7.3, "ωB97M-V_SMD_solvation_energy_kJ_per_mol": -314.3, "B3LYP-D4_zero_point_energy_kJ_per_mol": 95.9, "symmetry_number": 1, "searched": {"relaxations by the learned potential": 176, "constitutions ranked by DFT": 1, "forms that DFT began to relax": 2}, "its_clusters_with_outer_waters": [{"hydrogen_bonds_given_to_the_outer_waters": 2, "hydrogen_bonds_taken_from_them": 7, "ωB97M-V_charge_on_them_e": -0.21, "ωB97M-V_chemical_potential_less_that_with_no_outer_waters_kJ_per_mol": -25.5}, {"hydrogen_bonds_given_to_the_outer_waters": 2, "hydrogen_bonds_taken_from_them": 8, "ωB97M-V_charge_on_them_e": -0.24, "ωB97M-V_chemical_potential_less_that_with_no_outer_waters_kJ_per_mol": -30.9}, {"hydrogen_bonds_given_to_the_outer_waters": 2, "hydrogen_bonds_taken_from_them": 6, "ωB97M-V_charge_on_them_e": -0.21, "ωB97M-V_chemical_potential_less_that_with_no_outer_waters_kJ_per_mol": -27.9}]}, {"species": "[Mn(H₂PO₄)₂(H₂O)₄]", "spin": "sextet", "spins_tried": ["sextet"], "ωB97M-V_⟨S²⟩": 8.752, "coordination_number": 6, "shape": "octahedral", "opposite_each_other": ["H₂O and H₂O", "H₂O and phosphoryl O of H₂PO₄", "H₂O and phosphoryl O of H₂PO₄"], "bonds_to_the_centre": [{"donor": "phosphoryl O of H₂PO₄", "B3LYP-D4_lengths_Å": [2.157, 2.202], "ωB97M-V_bond_orders": [0.19, 0.17]}, {"donor": "H₂O", "B3LYP-D4_lengths_Å": [2.22, 2.227, 2.228, 2.272], "ωB97M-V_bond_orders": [0.15, 0.15, 0.15, 0.14]}], "ωB97M-V_charges_e": {"Mn": 1.45, "H₂PO₄, on average": -0.82, "H₂O, on average": 0.05}, "ωB97M-V_spin_on_the_centre": 4.8, "the_ligands'_movable_protons_are_on": {"phosphoryl O": 4}, "most_positive_proton": {"on": "O", "ωB97M-V_charge_e": 0.439, "B3LYP-D4_bond_length_Å": 0.973}, "ωB97M-V_levels_eV": {"highest filled": -9.373, "lowest empty": 0.498}, "ωB97M-V_dipole_D": 13.96, "ωB97M-V_SMD_solvation_energy_kJ_per_mol": -218.4, "B3LYP-D4_zero_point_energy_kJ_per_mol": 460.0, "symmetry_number": 2, "searched": {"relaxations by the learned potential": 308, "constitutions ranked by DFT": 32, "forms that DFT began to relax": 9}, "other_forms": [{"form": "[Mn(H₂PO₄)₂(H₂O)₃]", "spin": "sextet", "shape": "trigonal bipyramidal", "donors": {"phosphoryl O of H₂PO₄": 2, "H₂O": 3}, "the_ligands'_movable_protons_are_on": {"phosphoryl O": 4}, "free_energy_above_it_with_no_outer_waters_kJ_per_mol": {"ωB97M-V": 17.0, "PBE0-D3(BJ)": 11.7, "r²SCAN-D4": 17.0, "LC-ωPBE-D3(BJ)": 12.7}}], "B3LYP-D4_harmonic_wavenumbers_cm⁻¹": "43 48 54 72 76 87 92 103 110 115 125 132 142 150 156 175 180 198 208 243 247 266 280 283 298 326 330 351 364 373 377 385 390 465 475 488 488 493 496 501 512 514 538 693 741 818 841 849 863 885 888 988 993 1029 1061 1133 1150 1180 1271 1576 1576 1595 1598 3010 3278 3370 3491 3749 3750 3753 3755 3802 3806 3829 3831", "B3LYP-D4_atoms_Å": "Mn 0.000 0.000 0.000; O -0.394 1.713 -1.325; P 0.690 2.605 -1.917; O 1.007 3.762 -0.875; O 1.926 1.897 -2.376; O 0.120 3.387 -3.193; O -1.179 0.951 1.536; P -1.284 2.457 1.535; O -2.187 2.928 0.303; O -2.167 2.857 2.797; O 0.033 3.196 1.520; O 0.415 -1.815 1.223; O 1.728 1.021 1.066; O 1.447 -0.634 -1.569; O -1.725 -1.091 -0.874; H 0.644 3.595 0.050; H -0.667 3.931 -3.017; H -1.755 2.597 -0.525; H -2.192 3.810 2.991; H 0.490 -2.661 0.752; H 1.201 -1.767 1.792; H 1.351 1.884 1.355; H 2.478 1.244 0.493; H 1.778 0.218 -1.961; H 2.232 -1.105 -1.248; H -1.528 -1.728 -1.581; H -2.300 -1.567 -0.253", "its_clusters_with_outer_waters": [{"hydrogen_bonds_given_to_the_outer_waters": 9, "hydrogen_bonds_taken_from_them": 7, "ωB97M-V_charge_on_them_e": 0.24, "B3LYP-D4_bonds_to_the_centre_Å": {"phosphoryl O of H₂PO₄": [2.141, 2.143], "H₂O": [2.235, 2.237, 2.267, 2.291]}, "ωB97M-V_chemical_potential_less_that_with_no_outer_waters_kJ_per_mol": -38.5}], "the_first_cluster's_B3LYP-D4_atoms_Å": "Mn 0.000 0.000 0.000; O -0.492 1.353 -1.584; P 0.365 2.434 -2.218; O 0.317 3.732 -1.322; O 1.792 2.000 -2.483; O -0.316 2.914 -3.566; O -1.397 0.907 1.349; P -1.639 2.403 1.530; O -2.948 2.849 0.770; O -2.063 2.711 3.017; O -0.439 3.237 1.125; O 0.636 -1.751 1.234; O 1.537 1.335 0.998; O 1.638 -0.604 -1.483; O -1.569 -1.303 -0.920; H -0.009 3.556 -0.375; H -0.349 2.151 -4.232; H -3.051 2.471 -0.168; H -1.381 2.423 3.719; H -0.043 -2.466 1.168; H 1.489 -2.087 0.880; H 0.999 2.139 1.184; H 2.301 1.647 0.445; H 1.944 0.247 -1.868; H 2.386 -1.006 -0.982; H -1.267 -1.539 -1.825; H -1.691 -2.136 -0.418; O -2.553 -1.089 2.713; H -2.212 -0.311 2.196; H -3.506 -0.942 2.811; O -1.675 -3.141 1.137; H -2.104 -2.512 1.771; H -1.951 -4.033 1.394; O 2.540 1.221 -4.985; H 2.346 1.501 -4.056; H 3.080 0.422 -4.901; O 3.595 2.233 -0.513; H 3.026 2.192 -1.324; H 4.270 1.548 -0.640; O -0.945 -0.709 4.965; H -1.575 -0.869 4.225; H -0.104 -1.121 4.659; O -0.194 0.801 -5.138; H 0.784 0.857 -5.259; H -0.306 0.027 -4.540; O 1.405 -1.698 3.885; H 1.074 -1.778 2.957; H 1.655 -2.598 4.146; O -0.246 -1.418 -3.363; H 0.549 -1.259 -2.804; H -0.072 -2.248 -3.833; O -0.384 1.916 4.813; H -0.565 0.936 4.892; H 0.524 1.982 4.480; O 3.246 -1.807 0.361; H 3.440 -1.232 1.146; H 3.964 -2.454 0.306; O 3.352 -0.138 2.539; H 2.820 -0.679 3.160; H 2.690 0.466 2.136; O -3.133 1.797 -1.598; H -3.319 2.455 -2.285; H -2.167 1.587 -1.693"}], "run_times": ["a search by a learned potential (OrbMol-v2, with a cheap continuum), with single points by B3LYP-D4 in C-PCM water in PySCF (23 atoms): 311 s on 16 vCPUs (Intel Xeon).", "relaxation of the likeliest forms by B3LYP-D4 in C-PCM water, in PySCF, 3 runs (23 to 27 atoms): 477 to 2,048 s each on 16 vCPUs (AMD EPYC, Intel Xeon).", "a search by a learned potential (OrbMol-v2, with a cheap continuum), with single points and forces by B3LYP-D4 in C-PCM water in PySCF, 3 runs (23 to 30 atoms): 475 to 925 s each on 16 vCPUs (AMD EPYC, Intel Xeon).", "a search by a learned potential (OrbMol-v2, with a cheap continuum), with single points by B3LYP-D4 in C-PCM water in PySCF, 2 runs (3 to 7 atoms): 18 to 44 s each on 8 vCPUs (AMD EPYC).", "relaxation of the likeliest forms by B3LYP-D4 in C-PCM water, in PySCF, 2 runs (3 to 7 atoms): 17 to 50 s each on 4 vCPUs (AMD EPYC).", "vibrations by B3LYP-D4 in C-PCM water, in PySCF, 2 runs (3 to 7 atoms): 5 to 67 s each on 4 vCPUs (AMD EPYC).", "def2-TZVPD single points in PySCF, in four functionals in SMD water, and in ωB97M-V also in C-PCM and a vacuum, 7 runs (3 to 23 atoms): 11 to 1,448 s each on 4 vCPUs (AMD EPYC).", "def2-TZVPD single points in PySCF, in four functionals in SMD water, and in ωB97M-V also in C-PCM and a vacuum, 5 runs (24 to 27 atoms): 703 to 1,389 s each on 8 vCPUs (AMD EPYC).", "vibrations by B3LYP-D4 in C-PCM water, in PySCF, 2 runs (20 to 23 atoms): 540 to 955 s each on 16 vCPUs (AMD EPYC).", "a search of outer waters by a learned potential (OrbMol-v2, with a cheap continuum), 5 runs (43 to 63 atoms): 651 to 1,243 s each on 32 vCPUs (AMD EPYC).", "relaxation with outer waters by B3LYP-D4 in C-PCM water, in PySCF, 2 runs (59 to 63 atoms): 914 to 1,324 s each on 32 vCPUs (AMD EPYC).", "vibrations with outer waters by B3LYP-D4 in C-PCM water, in PySCF, 15 runs (43 to 63 atoms): 1,238 to 3,483 s each on 32 vCPUs (AMD EPYC, Intel Xeon).", "def2-TZVPD single points in PySCF, in three functionals in SMD water, 2 runs (59 to 63 atoms): 1,500 to 1,799 s each on 32 vCPUs (AMD EPYC).", "relaxation with outer waters by B3LYP-D4 in C-PCM water, in PySCF, 3 runs (43 atoms): 320 to 361 s each on 16 vCPUs (AMD EPYC, Intel Xeon).", "def2-TZVPD single points in PySCF, in three functionals in SMD water, 3 runs (43 atoms): 411 to 801 s each on 16 vCPUs (AMD EPYC).", "vibrations by B3LYP-D4 in C-PCM water, in PySCF, 2 runs (24 to 27 atoms): 917 to 1,066 s each on 32 vCPUs (AMD EPYC, Intel Xeon)."]}